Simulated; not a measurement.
{"formula": "CoRu3Ga4", "space_group": "P4/mmm", "property": "magnetic ground state among collinear orders", "method": {"name": "r²SCAN", "program": "dft", "known_error": "On metals of V to Ni other than oxides and halides in our tests, it told rightly whether a magnet has a net moment or is an antiferromagnet in 82 of 96, made strong magnets' net moments 14% too large on average, and gave moments to 13 of 22 that have no magnetic order. Its competing phases and elements may have used any of our builds. Put on one zero, their energies agreed within 0.13 meV per atom in nine of ten, but about one magnetic run in fifty ended in another state."}, "notes": ["The moments are spins alone, and a site's is that within a sphere whose radius is about 0.4 of its atom's shortest bond.", "A label such as Ru1 counts that element's sites, in the structure's order.", "r²SCAN puts the magnetic metals Cr, Fe and Co too low in energy beside many of their compounds, so one that has been made can seem unstable, most of all where that element is among its competing phases.", "Plain r²SCAN's moments in the antiferromagnetic metals that we tested were about right where the measured ones are large, but 1 to 2 μB too high where those are about 2 μB or less. Plain r²SCAN also gives moments, small or large, to many metals that have no magnetic order."], "caution": "Some of these results are doubtful; see the notes after them.", "structure": {"cell": {"a": 2.976, "c": 11.815}, "sites": [["Co", "1a", 0, 0, 0], ["Ru", "1b", 0, 0, 0.5], ["Ru", "2g", 0, 0, 0.2427], ["Ga", "2h", 0.5, 0.5, 0.1177], ["Ga", "2h", 0.5, 0.5, 0.372]], "relaxed_in": "r²SCAN", "starting_structure": "a calculated one from the Alexandria database"}, "values": {"magnetic_order": "antiferromagnetic", "kind_of_order_is_decided_in_this_method": true, "net_moment_μB_per_formula_unit": 0.0, "site_moments_μB": {"Co": [0.89, -0.89], "Ru1": [0.03, -0.03], "Ru2": [0.05, -0.05]}, "list_of_orders": [{"order": "the ground state's order (spins opposed in half of the Co–Co pairs at 2.98 Å, all at 4.21 Å and none at 11.80 Å)", "energy_meV_per_magnetic_atom": -7.5}, {"order": "spins opposed in half of the Co–Co pairs at 2.98 Å, all at 4.21 Å and half at 11.80 Å", "energy_meV_per_magnetic_atom": -7.3}, {"order": "spins opposed in half of the Co–Co pairs at 2.98 Å, all at 4.21 Å and all at 11.80 Å", "energy_meV_per_magnetic_atom": -4.6}, {"order": "parallel spins", "energy_meV_per_magnetic_atom": 0}]}, "ground_state": {"method": "r²SCAN", "program": "dft", "energy_above_hull_meV_per_atom": 43}, "notes_on_the_results": {"notes": ["By their coarse meshes of k-points, the list's energies can be several meV off.", "Spins are opposed in half of the Co–Co pairs at 2.98 Å and in all at 4.21 Å. The spins form alternating (100) layers, 3.0 Å apart.", "This is the lowest state found from nine collinear starts. The list's distances and energies, per Co, are from rougher runs with fewer k-points, on the structure relaxed from parallel spins. With the two compared states relaxed and with the full k-points, this state lies 13.6 meV per Co below parallel spins. The list leaves out further states, from +9.0 up.", "In its magnetic order, a distortion strains the crystal by up to 0.5%, which is averaged out in the structure that is given."]}}